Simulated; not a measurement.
{"formula": "Zr5Ti7O24", "space_group": "Pc", "property": "point defect", "of": {"defect": "O vacancy", "site": ["O", "2a", 0.0565, 0.34, 0.328]}, "method": {"name": "DD-RSH-CAM supercell at one k-point, with the atoms held where r²SCAN left them after a search in PBEsol, and corrected for its size", "program": "Our DFT code for the hybrid's energies, with VASP 6.6.1 for the search and the defect's orbitals, our DFT code for the band gap and the permittivities, and pydefect 0.10.1 for the correction", "known_error": "Seven anion vacancies' levels were 0.2 eV from measured ones on average. Those checks against measurement, and any on this hybrid's levels in the notes, took its energies from VASP, and weren't repeated with our DFT code's, which are used here."}, "notes": ["The remaining notes are on the crystal's structure and ground state.", "In a wide-gap oxide of Ti, V, Nb, Ta, Mo or W, the gap in r²SCAN is typically 0 to 15% below the measured edge of absorption, by our tests."], "caution": "Some of these results are doubtful; see the notes after them.", "values": {"host_band_gap_eV": 5.79, "stable_charges": [2, 1, 0], "further_charges_may_be_stable": true, "transition_levels": [{"charges": "+2/+1", "above_valence_band_eV": 4.23, "below_conduction_band_eV": 1.56}, {"charges": "+1/0", "above_valence_band_eV": 4.39, "below_conduction_band_eV": 1.39}]}, "structure": {"cell": {"a": 5.352, "b": 14.392, "c": 11.375, "beta": 118.16}, "sites": [["Zr", "2a", 0, 0.0793, 0], ["Zr", "2a", -0.0001, 0.2516, 0.466], ["Zr", "2a", 0.2874, 0.2568, 0.2207], ["Zr", "2a", 0.4994, 0.2549, 0.9707], ["Zr", "2a", 0.7786, 0.251, 0.7159], ["Ti", "2a", 0.2982, 0.4179, 0.6835], ["Ti", "2a", 0.3534, 0.0835, 0.7489], ["Ti", "2a", 0.4155, 0.4204, 0.4347], ["Ti", "2a", 0.4724, 0.0847, 0.4928], ["Ti", "2a", 0.8022, 0.4223, 0.1843], ["Ti", "2a", 0.8403, 0.0845, 0.2418], ["Ti", "2a", 0.9175, 0.419, 0.9337], ["O", "2a", 0.0141, 0.3302, 0.6259], ["O", "2a", 0.0565, 0.34, 0.328], ["O", "2a", 0.072, 0.0065, 0.1698], ["O", "2a", 0.0834, 0.3317, 0.8738], ["O", "2a", 0.0777, 0.0225, 0.4038], ["O", "2a", 0.1894, 0.4887, 0.5177], ["O", "2a", 0.1939, 0.1678, 0.8156], ["O", "2a", 0.198, 0.4902, 0.2686], ["O", "2a", 0.2263, 0.1692, 0.3536], ["O", "2a", 0.2847, 0.1814, 0.065], ["O", "2a", 0.3235, 0.1621, 0.6029], ["O", "2a", 0.4477, 0.3372, 0.5779], ["O", "2a", 0.5115, 0.3382, 0.1253], ["O", "2a", 0.5539, 0.3383, 0.8287], ["O", "2a", 0.5504, 0.0024, 0.6509], ["O", "2a", 0.5774, 0.0079, 0.909], ["O", "2a", 0.5922, 0.3347, 0.3775], ["O", "2a", 0.6928, 0.4904, 0.0182], ["O", "2a", 0.6956, 0.4869, 0.7674], ["O", "2a", 0.6945, 0.1738, 0.3105], ["O", "2a", 0.7139, 0.1636, 0.8478], ["O", "2a", 0.7669, 0.1699, 0.5606], ["O", "2a", 0.8276, 0.1657, 0.1039], ["O", "2a", 0.9457, 0.339, 0.0776]], "relaxed_in": "r²SCAN", "starting_structure": "a calculated one from the Materials Project"}, "ground_state": {"method": "r²SCAN", "program": "our DFT code", "energy_above_hull_meV_per_atom": 13, "magnetic_order": "none"}, "notes_on_the_results": {"notes": ["Charges from +2 to 0 were calculated, in a supercell of 144 atoms whose images lie 10.7 Å apart. There, at one mean-value k-point, away from Γ, VASP relaxed eight defect structures with PBEsol, and then, with r²SCAN, the best at each charge that the defect held. A relaxation stops, often at its first step in the second functional, once it is predicted to gain under 4 meV more in the first or 8 meV in the second, and that gain is counted. One that runs out of steps may have up to 50 meV left. The size correction (after Kumagai and Oba) uses a static permittivity of 22 to 65 by axis. Of three sites it is on the one that is lowest at a charge of +2, by 0.03 and 0.36 eV in PBEsol. Its other charges were started only there, and on another site its levels may differ. Of the 24 sites that O has, only three were calculated.", "VASP then ran DD-RSH-CAM on three of the defect's structures and on the perfect cell, with the atoms held. Those are the states that were stable in r²SCAN or might become so, and the hybrid hasn't tested any other charge. The valence-band top is the perfect cell's highest level, moved by r²SCAN's step from its k-point to the true top, and the gap of 5.8 eV is DD-RSH-CAM's by our DFT code. DD-RSH-CAM's share of exact exchange falls from 100% at short range to 17% at long range, which is the inverse of the crystal's electronic permittivity, and is half way between at 0.3 Å. Where a band edge is made of d levels whose shell isn't full, DD-RSH-CAM's gap can be far too wide: by 1 to 3 eV in the monoxides from MnO to NiO (Liu et al., 2020, J. Phys.: Condens. Matter 32, 015502). In our tests it is 0.7 eV too wide in TiO₂, whose shell is empty, and in LiCoO₂, whose cobalt has no moment, it is 6.5 eV where HSE06 gives 4.2. Our DFT code then ran each of VASP's DD-RSH-CAM supercells again, with its own PAW files, starting from VASP's spins, and sought no other spin. The hybrid's energies and forces, the potentials for its size corrections and the perfect cell's levels are all our DFT code's. VASP's runs give only the shapes and heights of the defect's orbitals, which decide whether a state counts, and the atoms' shares of the spin.", "As the Fermi level rises through the gap, the defect's charge seems to go from +2 to +1, then 0. (+2/+1) lies 4.23 eV above the valence-band top and 1.56 eV below the conduction-band bottom. (+1/0) lies 4.39 eV above the valence-band top and 1.39 eV below the conduction-band bottom. No negative state was found to be stable in the gap.", "Counting from the valence-band top, the study from r²SCAN's energies, in HSE06's gap of 4.8 eV, has (+2/+1) at 3.61 eV; (+1/0) at 3.75 eV. That puts (+2/+1) 1.23 eV and (+1/0) 1.08 eV below HSE06's conduction-band bottom.", "At a charge of +2, its 2 nearest Ti (at first 1.96 to 2.07 Å away) move about 0.2 Å outwards, and its nearest Zr (at first 2.15 Å away) moves about 0.25 Å outwards. At a charge of +1, with one unpaired electron and 50% of the atoms' spin on one Ti, its 2 nearest Ti (at first 1.96 to 2.07 Å away) move about 0.1 Å outwards, and its nearest Zr (at first 2.15 Å away) moves about 0.15 Å outwards. At a charge of 0, its 2 nearest Ti (at first 1.96 to 2.07 Å away) move by under 0.05 Å on average, and its nearest Zr (at first 2.15 Å away) moves about 0.05 Å outwards.", "No run was made at a negative charge, since the search stops where PBEsol shows no level of the defect's own for more electrons, so such a state isn't ruled out.", "The study in r²SCAN has these doubts, which the hybrid hasn't tested. A separate search, for the crystal's doping limits, found this defect lower, with a formation energy at the valence-band top of −6.47 eV at a charge of +3, though perhaps on another site. So a stable charge or a level may be missing or wrong here.", "The charge +1 is stable by only 0.08 eV, which is within this method's error, so it may not be stable at all."]}, "run_times": {"this_property": ["Our DFT code, r²SCAN DFPT permittivity and Born charges with their ground state (72 atoms, 20 k-points, further k-points of its own for the field's response): 2.6 min on 16 vCPUs (Intel Xeon).", "Our DFT code, RPA@r²SCAN dielectric matrix at one q-point with its ground state (72 atoms, 2 k-points, 3,222 empty bands, 100 eV screening cutoff): 8.1 min on 16 vCPUs (Intel Xeon).", "Our DFT code, DD-RSH-CAM single point (72 atoms, 8 k-points): 7.6 min on 32 vCPUs (Intel Xeon).", "Our DFT code, DD-RSH-CAM's screened stand-in single point with band energies (72 atoms, 8 k-points, bands at 3 k-points): 10 min on 32 vCPUs (Intel Xeon).", "Our DFT code, r²SCAN single point (72 atoms, 20 k-points): 83 s on 4 vCPUs (Intel Xeon 6975P-C).", "Our DFT code, HSE06 single point with band energies (72 atoms, 8 k-points, bands at 3 k-points): 11 min on 32 vCPUs (Intel Xeon).", "Our DFT code, r²SCAN single point with band energies (72 atoms, 24 k-points, bands at 4 k-points): 99 s on 4 vCPUs (AMD EPYC 9R45).", "Our DFT code, r²SCAN DFPT Γ-point phonons, permittivity and Born charges with their ground state (72 atoms, 20 k-points, further k-points of its own for the field's response): 17 min on 16 vCPUs (AMD EPYC).", "pydefect, finite-size charge corrections, 10 runs: 2 to 4 s each on 4 vCPUs, summing to 25 s.", "pydefect, finite-size charge corrections, 2 runs: 3 to 4 s each on 16 vCPUs (AMD EPYC).", "Our DFT code, DD-RSH-CAM single point of a supercell, 4 runs (1 k-point): from 11 min (144 atoms) to 2.4 h (143 atoms, spin-polarised) on 4 vCPUs (Intel Xeon), summing to 3.7 h.", "Its runs, timed or not, include those on the perfect crystal, and the semilocal search for the defect's structures."]}}